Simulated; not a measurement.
{"formula": "Ga2Sn3Br8", "space_group": "C2/m", "property": "electric field gradients and quadrupole couplings", "method": {"name": "r²SCAN+rVV10", "program": "dft", "known_error": "In our tests on 74 crystals, 83 quadrupole couplings of various elements lay typically 10% from the measured ones, and within 25% four times in five, though small ones can be far off."}, "notes": ["The gradients are for atoms at rest. Vzz is the tensor's principal value of largest size. A coupling is the size of eQVzz/h, for the isotope's tabulated quadrupole moment Q (Stone, IAEA, INDC(NDS)-0833, 2021). A site's number counts its element's sites in the structure's order.", "Spin–orbit coupling is left out, which can move the gradients at and beside Sn. In our tests it moved some heavy elements' by next to nothing, and Bi's in Bi₂Se₃ by over half.", "The remaining notes are on the crystal's structure and ground state.", "The gap of a halide in r²SCAN+rVV10 is typically 25 to 35% too narrow, by our tests."], "caution": "Some of these results are doubtful; see the notes after them.", "values": {"sites": {"Ga": {"Vzz_1e21_V_per_m2": -1.45, "asymmetry": 0.18, "isotope": "69Ga", "quadrupole_coupling_size_MHz": 6.01, "highest_NQR_line_MHz": 3.02}, "Sn1": {"Vzz_1e21_V_per_m2": 1.86, "asymmetry": 0.82}, "Sn2": {"Vzz_1e21_V_per_m2": -6.19, "asymmetry": 0.31}, "Br1": {"Vzz_1e21_V_per_m2": -9.71, "asymmetry": 0.63, "Vzz_axis": "along b", "isotope": "79Br", "quadrupole_coupling_size_MHz": 72.5, "highest_NQR_line_MHz": 38.6}, "Br2": {"Vzz_1e21_V_per_m2": -22.9, "asymmetry": 0.17, "Vzz_axis": "at 88° to its shortest bond (to Sn)", "isotope": "79Br", "quadrupole_coupling_size_MHz": 171, "highest_NQR_line_MHz": 85.8}, "Br3": {"Vzz_1e21_V_per_m2": -16.2, "asymmetry": 0.64, "Vzz_axis": "at 74° to its shortest bond (to Ga)", "isotope": "79Br", "quadrupole_coupling_size_MHz": 121, "highest_NQR_line_MHz": 64.3}}}, "structure": {"cell": {"a": 13.912, "b": 7.972, "c": 7.957, "beta": 89.56}, "sites": [["Ga", "4i", 0.283, 0, 1.0025], ["Sn", "2a", 0, 0, 0], ["Sn", "4h", 0, 0.2418, 0.5], ["Br", "4i", 0.144, 0, 0.2752], ["Br", "4i", 0.3816, 0, 0.6175], ["Br", "8j", 0.1155, 0.252, 0.8095]], "relaxed_in": "r²SCAN+rVV10", "starting_structure": "a calculated one from the Alexandria database"}, "ground_state": {"method": "r²SCAN+rVV10", "program": "dft", "energy_above_hull_meV_per_atom": 95, "magnetic_order": "none"}, "notes_on_the_results": {"notes": ["By Löwdin's projections, Br1's p orbital along the axis of Vzz holds 1.87 electrons, and the two across it 1.74 each on average; Br2's p orbital along the axis of Vzz holds 1.92 electrons, and the two across it 1.68 each on average; Br3's p orbital along the axis of Vzz holds 1.89 electrons, and the two across it 1.71 each on average. These counts move charge from anions to cations, so they compare only between sites with like neighbours, and to about 0.03 electron. In our tests such counts followed large changes of a gradient, but not always those of about 10%.", "Where the asymmetry is near 1, Vzz's sign and axis say little.", "The remaining notes are on the crystal's structure and ground state.", "The crystal's relaxation moved far from the starting structure."]}, "run_times": {"this_property": ["r²SCAN+rVV10 single point with electric field gradients (13 atoms, 90 k-points): 12 s on 16 vCPUs (Intel Xeon).", "r²SCAN+rVV10 single point (13 atoms, 90 k-points): 15 s on 16 vCPUs (Intel Xeon).", "Together these used 7.2 vCPU-minutes."]}}